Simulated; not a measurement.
{"material": "amorphous Al₀.₅Ti₀.₅O₁.₅N₀.₁₇ on monolayer MoS₂", "family": "amorphous insulators on monolayer channels", "design": {"channel": "MoS2", "host": "Ti", "guest": "Al", "share": 0.5, "nitrogen": 0.1}, "what": "one periodic stack of amorphous Al₀.₅Ti₀.₅O₁.₅N₀.₁₇ and monolayer MoS₂, with two interfaces", "formula": "Al24Mo12Ti24H8N8O76S24", "method": "A stack is periodic, with one perfect trigonal prismatic sheet of 12 formula units between the two faces of a film of the insulator. The film was melted and quenched alone by the learned potential PET-MAD, with every mass set to 25 u, and four hydrogens on each face, which extra anions balance (two H₂O in an oxide). Restraints kept it within 21 Å, the anions apart, and each hydrogen on an anion near its face. That potential, with D3's dispersion, laid the sheet on the film and set the stack's height. Then r²SCAN+rVV10 relaxed its atoms for up to about eight steps at Γ, and r²SCAN at one other k-point lined up the sheet and the film's middle by the potentials at their atoms. The insulator's edges are medians over 6 cells of the glass alone, which PET-MAD quenched and r²SCAN relaxed. They are from PBE0 with 1/ε∞ of exact exchange, in one snapshot of PET-MAD's zero-point and 300 K vibrations. The sheet is cut from the 2H crystal, as r²SCAN+rVV10 relaxes that. Its edges are the free sheet's in HSE06, each moved as spin–orbit coupling moves r²SCAN's. The code is our DFT code, but for the crystal, the spin–orbit shifts and the glass's ε∞, which are VASP's.", "check_against_measurements": {"summary": "This method failed its check, against 20 barriers for holes by photoemission on MoS₂ and WS₂ of one or more layers. A change of insulator was 1.31 eV off (root mean square), where 0.5 was allowed and predicting no change gives 1.28. The values were 1.0 eV off, and the worst, one each of TiO₂ and ZnO, 2.5 eV. Three changes of channel on silica were 0.95 eV off, against 0.57. Six conduction edges by internal photoemission were from 0.4 eV too low to 1.4 eV too high. These figures are from before hydrogen was tethered to the anions in the melt. The channel's gap, which the barrier for electrons subtracts, is unchecked, as are the density, the permittivity and the bonds.", "properties": {}}, "caveats": ["The barriers rest on the dipoles of the film's faces, which the potential and the assumed amount of hydrogen set, and the standard errors leave that out. The potential feels no long-range field, and nothing keeps a film unpolarised. So a stack's barriers are for the film's middle, between faces whose own can differ by 2 eV. An insulator that is grown on a sheet may meet it quite differently, and its screening of the sheet's gap isn't included.", "A stack has a gap if r²SCAN gives it over 0.3 eV at its one k-point. The others are averaged in, and the mean is unsound if they are the majority.", "By our own rule, a cell is partly crystallised if its cations' strongest Bragg peak is over half a perfect crystal's. Glassy ones have 0.15 to 0.4 of it, and some lie between.", "The hybrid's gaps of these glasses can miss those of real films by about 2 eV either way. Silica's is 9.9 eV against a measured 8.9 (Afanas'ev and Stesmans, 2000).", "The quick quench leaves defects in some films, such as molecules of water, or silicon with under four anions."], "against_photoemission": "This very pair wasn't compared. In the check's Al₂O₃ on monolayer MoS₂, the insulator's conduction edge over the channel's valence edge is 0.31 eV above one group's measured value, and the barrier for holes is 0.61 eV below one group's measured value. In the check's Al₂O₃ on multilayer MoS₂, the barrier for holes is within 0.1 eV of the median of 2 series of measurements (whose values span 0.0 eV). In the check's TiO₂ on monolayer MoS₂, the barrier for holes is within 0.1 eV of one group's measured value. In the check's TiO₂ on multilayer MoS₂, the barrier for holes is 2.49 eV above one group's measured value. Those two groups' measurements conflict by about 2.5 eV, once the calculated change with thickness is allowed for. In the check's Al₀.₅₇Hf₀.₄₃O₁.₇₂ on multilayer MoS₂, the barrier for holes is 0.18 eV below one group's measured value. In the check's Al₀.₇₁Hf₀.₂₉O₁.₆₅ on multilayer MoS₂, the barrier for holes is 0.25 eV below one group's measured value. Nitrogen moves the valence edge, and this design may miss by another amount.", "this_stack": {"electron_barrier_ev": 0.597, "hole_barrier_ev": 2.196, "r2scan_gap_at_one_k_point_ev": 1.291}, "mean_of_all_stacks": {"electron_barrier_ev": 1.05, "hole_barrier_ev": 1.733, "percent_with_a_gap": 100.0}, "partly_crystallised": false, "strongest_bragg_peak_of_the_cations": 0.231, "closest_pair_across_without_hydrogen": {"atoms": "S–O", "angstrom": 2.88}, "hydrogens_on_no_anion": 0, "oxygens_with_two_or_more_hydrogens": 0, "quench_ps": 15.0, "structure_from_learned_potential": {"lattice_angstrom": [[11.0, 0.0, 0.0], [-5.5, 9.526, 0.0], [0.0, 0.0, 26.924]], "sites_fractional": [["Mo", 0.1739, 0.6741, 0.0602], ["S", 0.8398, 0.3396, 0.0022], ["S", 0.8407, 0.3412, 0.1177], ["Mo", 0.3401, 0.0069, 0.0605], ["S", 0.0081, 0.6748, 0.0024], ["S", 0.0069, 0.6736, 0.1178], ["Mo", 0.173, 0.1731, 0.0599], ["S", 0.8415, 0.8413, 0.0024], ["S", 0.8404, 0.8411, 0.1179], ["Mo", 0.3394, 0.507, 0.0602], ["S", 0.0066, 0.1737, 0.0022], ["S", 0.0067, 0.1742, 0.1176], ["Mo", 0.5069, 0.8409, 0.0603], ["S", 0.1732, 0.5073, 0.0023], ["S", 0.1727, 0.5068, 0.1179], ["Mo", 0.507, 0.3404, 0.0602], ["S", 0.1733, 0.0056, 0.0029], ["S", 0.1736, 0.0077, 0.118], ["Mo", 0.6745, 0.6743, 0.0599], ["S", 0.3402, 0.3415, 0.0026], ["S", 0.339, 0.3402, 0.1176], ["Mo", 0.8403, 0.0075, 0.0601], ["S", 0.5067, 0.6742, 0.0025], ["S", 0.5074, 0.6739, 0.1179], ["Mo", 0.6739, 0.1741, 0.0605], ["S", 0.3405, 0.8409, 0.0027], ["S", 0.3404, 0.8404, 0.118], ["Mo", 0.8413, 0.5071, 0.0597], ["S", 0.5073, 0.1733, 0.0029], ["S", 0.5075, 0.1745, 0.1182], ["Mo", 0.0075, 0.8407, 0.0604], ["S", 0.6739, 0.507, 0.0021], ["S", 0.6764, 0.509, 0.117], ["Mo", 0.0063, 0.3401, 0.0598], ["S", 0.6734, 0.0075, 0.0026], ["S", 0.6738, 0.0075, 0.118], ["O", 0.5644, 0.7531, 0.6291], ["Al", 0.4703, 0.9739, 0.292], ["O", 0.8818, 0.6958, 0.3736], ["O", 0.8248, 0.7302, 0.6624], ["O", 0.1522, 0.5002, 0.3419], ["Ti", 0.8704, 0.7955, 0.3185], ["Ti", 0.1585, 0.6336, 0.5693], ["O", 0.1614, 0.5671, 0.5041], ["O", 0.1575, 0.7478, 0.3217], ["O", 0.5151, 0.0214, 0.5573], ["O", 0.5202, 0.4284, 0.2102], ["Ti", 0.1271, 0.2535, 0.7011], ["O", 0.1758, 0.127, 0.436], ["O", 0.7049, 0.8302, 0.333], ["N", 0.9838, 0.094, 0.728], ["Al", 0.6017, 0.3226, 0.4527], ["N", 0.3717, 0.7274, 0.7046], ["O", 0.5383, 0.5598, 0.7037], ["Ti", 0.414, 0.7539, 0.4254], ["O", 0.0995, 0.2635, 0.3617], ["O", 0.1699, 0.3689, 0.7609], ["O", 0.2625, 0.4423, 0.4464], ["O", 0.9779, 0.6164, 0.441], ["Ti", 0.3762, 0.6459, 0.6469], ["O", 0.7536, 0.416, 0.2397], ["O", 0.5539, 0.9281, 0.4132], ["O", 0.513, 0.4284, 0.604], ["N", 0.0485, 0.473, 0.6037], ["Al", 0.0008, 0.4891, 0.4697], ["O", 0.1522, 0.9037, 0.3918], ["O", 0.397, 0.3389, 0.8053], ["Al", 0.0529, 0.2826, 0.8171], ["Ti", 0.0668, 0.7169, 0.3834], ["Al", 0.9868, 0.3391, 0.3578], ["Ti", 0.7689, 0.9331, 0.3938], ["O", 0.7748, 0.7057, 0.5333], ["O", 0.0126, 0.8546, 0.7474], ["Al", 0.2724, 0.1845, 0.8396], ["Ti", 0.1753, 0.0601, 0.5948], ["O", 0.7696, 0.0556, 0.6074], ["O", 0.4921, 0.228, 0.402], ["O", 0.1108, 0.9261, 0.6382], ["O", 0.7131, 0.2875, 0.605], ["Ti", 0.8414, 0.0842, 0.6779], ["Ti", 0.3216, 0.5182, 0.5058], ["O", 0.0394, 0.7027, 0.56], ["Ti", 0.8623, 0.0437, 0.5434], ["O", 0.043, 0.8994, 0.2974], ["O", 0.8093, 0.1106, 0.3856], ["O", 0.1171, 0.7432, 0.6974], ["Al", 0.6309, 0.7189, 0.5023], ["O", 0.0006, 0.2641, 0.6586], ["O", 0.7799, 0.6552, 0.2767], ["Al", 0.3955, 0.7498, 0.7726], ["O", 0.297, 0.5576, 0.577], ["O", 0.4916, 0.264, 0.5086], ["Al", 0.8141, 0.1955, 0.442], ["O", 0.379, 0.1374, 0.5909], ["Al", 0.4937, 0.0618, 0.4109], ["O", 0.539, 0.0136, 0.6536], ["N", 0.3486, 0.9825, 0.7164], ["O", 0.1754, 0.2024, 0.6293], ["Al", 0.1154, 0.1159, 0.3726], ["O", 0.3668, 0.0021, 0.4627], ["N", 0.3267, 0.1688, 0.8997], ["O", 0.241, 0.7215, 0.4065], ["O", 0.4139, 0.6109, 0.7956], ["Ti", 0.4544, 0.3979, 0.665], ["N", 0.5641, 0.9264, 0.7835], ["Al", 0.5287, 0.7154, 0.3161], ["O", 0.9823, 0.8325, 0.471], ["O", 0.519, 0.5825, 0.2769], ["Ti", 0.1766, 0.9795, 0.4567], ["Ti", 0.7853, 0.0077, 0.7773], ["Ti", 0.5826, 0.9254, 0.5918], ["O", 0.5756, 0.3376, 0.3052], ["O", 0.5044, 0.5346, 0.5127], ["O", 0.3118, 0.7718, 0.6138], ["Al", 0.6329, 0.488, 0.2619], ["Al", 0.9933, 0.7996, 0.6838], ["Al", 0.2191, 0.9479, 0.3205], ["O", 0.4267, 0.7922, 0.2943], ["O", 0.9618, 0.3589, 0.4247], ["O", 0.5147, 0.2636, 0.6785], ["Al", 0.6761, 0.735, 0.6775], ["O", 0.2912, 0.447, 0.6586], ["Al", 0.8243, 0.6711, 0.4382], ["Ti", 0.5566, 0.0466, 0.7313], ["O", 0.1018, 0.1538, 0.8282], ["Ti", 0.2761, 0.4434, 0.3786], ["O", 0.3948, 0.3946, 0.3595], ["O", 0.9407, 0.9681, 0.3761], ["Ti", 0.1913, 0.8638, 0.7617], ["O", 0.2556, 0.7689, 0.7965], ["O", 0.857, 0.3421, 0.3248], ["N", 0.2352, 0.0468, 0.7899], ["O", 0.3182, 0.9667, 0.2621], ["O", 0.9865, 0.2368, 0.5603], ["O", 0.8558, 0.9169, 0.8065], ["O", 0.6708, 0.8784, 0.5411], ["O", 0.7521, 0.1435, 0.7171], ["Ti", 0.8851, 0.3334, 0.576], ["Ti", 0.1604, 0.3625, 0.5982], ["Al", 0.7097, 0.2874, 0.2891], ["O", 0.3158, 0.278, 0.7152], ["O", 0.8479, 0.085, 0.481], ["Al", 0.4508, 0.3757, 0.5433], ["Ti", 0.3709, 0.4537, 0.7656], ["Al", 0.4032, 0.0767, 0.5254], ["O", 0.6984, 0.4997, 0.4497], ["O", 0.6551, 0.1911, 0.4494], ["O", 0.8721, 0.1747, 0.8069], ["Ti", 0.3817, 0.1573, 0.7453], ["O", 0.2688, 0.3362, 0.5443], ["O", 0.4541, 0.7109, 0.4882], ["Al", 0.2727, 0.6835, 0.3377], ["Al", 0.4326, 0.2625, 0.347], ["O", 0.2555, 0.1258, 0.3348], ["Al", 0.0329, 0.0046, 0.7822], ["O", 0.1137, 0.4078, 0.8621], ["O", 0.2064, 0.9939, 0.5293], ["O", 0.982, 0.9807, 0.5622], ["O", 0.4067, 0.997, 0.3502], ["N", 0.4149, 0.649, 0.371], ["O", 0.5483, 0.1764, 0.7686], ["Ti", 0.541, 0.1704, 0.6257], ["O", 0.7213, 0.7732, 0.4426], ["O", 0.7281, 0.8999, 0.7055], ["Ti", 0.9559, 0.8014, 0.5382], ["Al", 0.2916, 0.8254, 0.6748], ["O", 0.873, 0.3836, 0.5146], ["O", 0.6235, 0.1118, 0.2736], ["H", 0.3266, 0.0308, 0.2364], ["H", 0.5264, 0.3577, 0.1914], ["H", 0.8509, 0.4863, 0.2365], ["H", 0.4481, 0.5403, 0.2516], ["H", 0.272, 0.1698, 0.9295], ["H", 0.5517, 0.9683, 0.8159], ["H", 0.1544, 0.5057, 0.8547], ["H", 0.4287, 0.2111, 0.909]]}, "structure_after_r2scan": {"lattice_angstrom": [[11.0, 0.0, 0.0], [-5.5, 9.526, 0.0], [0.0, 0.0, 26.924]], "sites_fractional": [["Mo", 0.1589, 0.6403, 0.072], ["S", 0.8252, 0.3056, 0.0134], ["S", 0.8262, 0.3071, 0.1295], ["Mo", 0.3257, 0.9736, 0.0721], ["S", 0.9931, 0.6408, 0.0137], ["S", 0.9911, 0.6388, 0.1299], ["Mo", 0.1581, 0.1398, 0.0713], ["S", 0.8258, 0.8071, 0.0138], ["S", 0.8246, 0.8062, 0.1299], ["Mo", 0.3254, 0.4735, 0.0717], ["S", 0.9915, 0.1396, 0.0133], ["S", 0.9923, 0.1403, 0.1296], ["Mo", 0.4922, 0.8068, 0.0721], ["S", 0.159, 0.4742, 0.0137], ["S", 0.1585, 0.473, 0.1298], ["Mo", 0.492, 0.3071, 0.0715], ["S", 0.158, 0.9718, 0.0143], ["S", 0.1584, 0.9737, 0.1299], ["Mo", 0.6588, 0.6402, 0.0714], ["S", 0.3252, 0.3074, 0.0134], ["S", 0.3234, 0.3055, 0.1289], ["Mo", 0.8253, 0.9734, 0.0718], ["S", 0.4918, 0.6405, 0.0138], ["S", 0.4924, 0.6394, 0.13], ["Mo", 0.659, 0.1402, 0.072], ["S", 0.3258, 0.8072, 0.0142], ["S", 0.3256, 0.8069, 0.1302], ["Mo", 0.826, 0.4731, 0.071], ["S", 0.4921, 0.1397, 0.014], ["S", 0.4927, 0.1414, 0.13], ["Mo", 0.9914, 0.806, 0.0721], ["S", 0.6587, 0.4735, 0.0131], ["S", 0.661, 0.4744, 0.1283], ["Mo", 0.9922, 0.3066, 0.0714], ["S", 0.6584, 0.9732, 0.014], ["S", 0.6591, 0.9737, 0.1301], ["O", 0.5792, 0.7687, 0.6172], ["Al", 0.4777, 0.9929, 0.2883], ["O", 0.8897, 0.7135, 0.3714], ["O", 0.8501, 0.7477, 0.6445], ["O", 0.1635, 0.5202, 0.3396], ["Ti", 0.876, 0.8102, 0.315], ["Ti", 0.1726, 0.6513, 0.5668], ["O", 0.1714, 0.5805, 0.502], ["O", 0.1653, 0.7642, 0.3193], ["O", 0.5212, 0.0273, 0.5438], ["O", 0.4982, 0.4217, 0.2178], ["Ti", 0.1253, 0.2556, 0.7005], ["O", 0.1803, 0.1442, 0.4325], ["O", 0.7125, 0.8464, 0.3302], ["N", 0.9852, 0.0898, 0.7226], ["Al", 0.6075, 0.3412, 0.4486], ["N", 0.4073, 0.7741, 0.6962], ["O", 0.5604, 0.59, 0.6852], ["Ti", 0.4216, 0.7711, 0.4237], ["O", 0.1059, 0.2823, 0.3596], ["O", 0.1381, 0.347, 0.7646], ["O", 0.275, 0.4542, 0.4447], ["O", 0.988, 0.635, 0.439], ["Ti", 0.4007, 0.6643, 0.6451], ["O", 0.7521, 0.4285, 0.2364], ["O", 0.5568, 0.9453, 0.4104], ["O", 0.5162, 0.4149, 0.604], ["N", 0.0603, 0.493, 0.6035], ["Al", 0.0095, 0.5067, 0.4681], ["O", 0.1562, 0.9194, 0.3883], ["O", 0.3774, 0.3159, 0.8173], ["Al", 0.0271, 0.2475, 0.8191], ["Ti", 0.0722, 0.732, 0.3802], ["Al", 0.9979, 0.3621, 0.355], ["Ti", 0.7769, 0.9471, 0.3909], ["O", 0.7852, 0.7222, 0.531], ["O", 0.0169, 0.848, 0.7353], ["Al", 0.2488, 0.149, 0.8429], ["Ti", 0.19, 0.0911, 0.5883], ["O", 0.7693, 0.0697, 0.6037], ["O", 0.4906, 0.2453, 0.4], ["O", 0.1259, 0.9527, 0.6291], ["O", 0.7238, 0.3075, 0.6064], ["Ti", 0.8422, 0.0899, 0.6719], ["Ti", 0.3296, 0.5302, 0.5044], ["O", 0.0583, 0.725, 0.5565], ["Ti", 0.8679, 0.0637, 0.5413], ["O", 0.0485, 0.9107, 0.2934], ["O", 0.8159, 0.1236, 0.3834], ["O", 0.1495, 0.7701, 0.6805], ["Al", 0.6399, 0.7346, 0.5007], ["O", 0.0051, 0.2725, 0.6579], ["O", 0.7841, 0.6669, 0.275], ["Al", 0.3994, 0.7453, 0.7639], ["O", 0.3046, 0.5662, 0.5761], ["O", 0.5005, 0.2801, 0.5049], ["Al", 0.821, 0.2141, 0.438], ["O", 0.3895, 0.1464, 0.5865], ["Al", 0.4982, 0.0807, 0.4069], ["O", 0.5253, 0.0321, 0.6451], ["N", 0.3558, 0.0032, 0.7119], ["O", 0.2018, 0.2294, 0.6318], ["Al", 0.1205, 0.1336, 0.3695], ["O", 0.3702, 0.0179, 0.4577], ["N", 0.3023, 0.13, 0.9026], ["O", 0.2496, 0.7397, 0.4037], ["O", 0.4115, 0.6017, 0.7845], ["Ti", 0.4498, 0.4145, 0.6643], ["N", 0.5638, 0.917, 0.7801], ["Al", 0.5366, 0.7344, 0.3133], ["O", 0.9892, 0.8495, 0.4701], ["O", 0.5289, 0.6031, 0.2746], ["Ti", 0.1818, 0.9967, 0.453], ["Ti", 0.7771, 0.9867, 0.7694], ["Ti", 0.5762, 0.936, 0.5833], ["O", 0.5874, 0.3535, 0.3056], ["O", 0.5137, 0.551, 0.5151], ["O", 0.3456, 0.7962, 0.6035], ["Al", 0.6353, 0.4992, 0.2614], ["Al", 0.0135, 0.8118, 0.6705], ["Al", 0.2248, 0.9651, 0.3176], ["O", 0.4345, 0.8114, 0.2923], ["O", 0.9694, 0.3786, 0.4219], ["O", 0.5116, 0.2801, 0.6836], ["Al", 0.6998, 0.7502, 0.6597], ["O", 0.2949, 0.4681, 0.6601], ["Al", 0.8341, 0.6895, 0.4365], ["Ti", 0.5498, 0.0385, 0.7294], ["O", 0.0813, 0.1218, 0.8262], ["Ti", 0.2847, 0.4608, 0.3761], ["O", 0.3991, 0.4114, 0.3531], ["O", 0.9485, 0.9829, 0.3725], ["Ti", 0.197, 0.8641, 0.7511], ["O", 0.2545, 0.7614, 0.7838], ["O", 0.8672, 0.3612, 0.3217], ["N", 0.2283, 0.0353, 0.7859], ["O", 0.3279, 0.9922, 0.2597], ["O", 0.9963, 0.257, 0.5616], ["O", 0.8478, 0.8918, 0.7952], ["O", 0.6831, 0.8979, 0.5356], ["O", 0.7426, 0.1334, 0.7123], ["Ti", 0.8952, 0.3551, 0.5756], ["Ti", 0.1684, 0.378, 0.5987], ["Al", 0.7187, 0.3041, 0.2864], ["O", 0.3267, 0.3078, 0.7232], ["O", 0.8595, 0.115, 0.4801], ["Al", 0.4597, 0.387, 0.542], ["Ti", 0.3275, 0.4181, 0.7801], ["Al", 0.411, 0.0922, 0.5203], ["O", 0.7058, 0.5185, 0.4474], ["O", 0.6629, 0.212, 0.4432], ["O", 0.8512, 0.1447, 0.8045], ["Ti", 0.3879, 0.1649, 0.7473], ["O", 0.2761, 0.3431, 0.5439], ["O", 0.4613, 0.7217, 0.4863], ["Al", 0.2829, 0.7036, 0.3354], ["Al", 0.4363, 0.2769, 0.3433], ["O", 0.258, 0.1416, 0.3317], ["Al", 0.0279, 0.9886, 0.7746], ["O", 0.1112, 0.3732, 0.8638], ["O", 0.2162, 0.0186, 0.5245], ["O", 0.9918, 0.0039, 0.5586], ["O", 0.4129, 0.018, 0.346], ["N", 0.4243, 0.6678, 0.3691], ["O", 0.5456, 0.1661, 0.7699], ["Ti", 0.5475, 0.2098, 0.6273], ["O", 0.7296, 0.7904, 0.4404], ["O", 0.7393, 0.9021, 0.6947], ["Ti", 0.9656, 0.8208, 0.538], ["Al", 0.3317, 0.8713, 0.6618], ["O", 0.8838, 0.4056, 0.5141], ["O", 0.6351, 0.1281, 0.2718], ["H", 0.2828, 0.955, 0.2285], ["H", 0.4881, 0.3376, 0.2031], ["H", 0.8464, 0.4952, 0.2267], ["H", 0.4468, 0.5427, 0.2549], ["H", 0.2413, 0.0813, 0.9322], ["H", 0.5604, 0.9533, 0.8148], ["H", 0.1161, 0.4623, 0.8656], ["H", 0.401, 0.1956, 0.9145]]}, "definitions": "The barrier for holes is the channel's valence edge less the insulator's, and that for electrons is the insulator's conduction edge less the channel's. By our own rule, the glass's valence edge passes over one filled level for every 20 anions, which in oxides usually puts it 0.2 to 0.7 eV under the highest, and with nitrogen can put it further. Its conduction edge passes over up to as many empty levels that are spread over fewer than ten atoms.", "run_times": ["r²SCAN and HSE06 on the channel in our DFT code, 2 runs (3 to 12 atoms): 8 to 30 s each on 16 vCPUs (AMD EPYC, Intel Xeon).", "melt, quench and vibrations of the glass with PET-MAD, 6 runs (112 atoms): 2,227 to 2,305 s each on 4 vCPUs (AMD EPYC).", "r²SCAN relaxation of the glass in our DFT code, 6 runs (112 atoms): 220 to 938 s each on 16 vCPUs (AMD EPYC).", "levels of the glass in our DFT code, once with HSE06 and twice with dielectric-dependent PBE0, 6 runs (112 atoms): 280 to 652 s each on 16 vCPUs (AMD EPYC).", "melt and quench of the film with PET-MAD, 16 runs (140 atoms): 2,239 to 4,542 s each on 4 vCPUs (AMD EPYC).", "relaxation of the sheet on the film with PET-MAD and D3, 16 runs (176 atoms): 409 to 1,082 s each on 4 vCPUs (AMD EPYC).", "r²SCAN+rVV10 relaxation of the stack in our DFT code, 16 runs (176 atoms): 71 to 265 s each on 16 vCPUs (AMD EPYC, Intel Xeon)."]}